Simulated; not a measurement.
{"formula": "C13H21NaO4", "space_group": "P1", "property": "band gap under pressure", "method": {"name": "r²SCAN+rVV10, from cells of slightly less and more volume with the shape and atoms relaxed, at 0 K", "program": "dft", "known_error": "In our tests of r²SCAN on nine mostly stiff crystals without moments, the gap's dE/d ln V was on average 1.0 eV from the measured one and its dE/dP 7 meV per GPa, though a soft crystal's error per GPa can be many times that."}, "notes": ["Its molecules, chains or layers are only weakly bound to one another, so the modulus, and any slope per GPa, is rough.", "The remaining notes are on the crystal's structure and ground state.", "The gap in r²SCAN+rVV10 is typically 20 to 30% too narrow, by our tests."], "caution": "Some of these results are doubtful; see the notes after them.", "structure": {"cell": {"a": 5.64, "b": 5.942, "c": 23.288, "alpha": 93.11, "beta": 93.32, "gamma": 118.31}, "sites": [["Na", "1a", -0.0284, 0.0068, -0.0002], ["Na", "1a", 0.3734, 0.2493, 0.1198], ["H", "1a", 0.0047, 0.5164, 0.0071], ["H", "1a", 0.002, 0.4262, 0.07], ["H", "1a", 0.005, 0.7767, 0.8061], ["H", "1a", 0.0255, 0.0141, 0.2028], ["H", "1a", 0.1175, 0.1047, 0.2775], ["H", "1a", 0.2727, 0.8385, 0.6004], ["H", "1a", 0.246, 0.3393, 0.6079], ["H", "1a", 0.3376, 0.2903, 0.2279], ["H", "1a", 0.3385, 0.1571, 0.4503], ["H", "1a", 0.3759, 0.0572, 0.7004], ["H", "1a", 0.3193, 0.0263, 0.8817], ["H", "1a", 0.4106, 0.2033, 0.7896], ["H", "1a", 0.4664, 0.4917, 0.6712], ["H", "1a", 0.3599, 0.7692, 0.1142], ["H", "1a", 0.5114, 0.9184, 0.5156], ["H", "1a", 0.4574, 0.8697, 0.0548], ["H", "1a", 0.4477, 0.4838, 0.0076], ["H", "1a", 0.5494, 0.3215, 0.6184], ["H", "1a", 0.518, 0.7096, 0.2555], ["H", "1a", 0.5509, 0.7661, 0.4524], ["H", "1a", 0.5533, 0.3639, 0.403], ["H", "1a", 0.5813, 0.548, 0.8681], ["H", "1a", 0.6009, 0.331, 0.0225], ["H", "1a", 0.7283, 0.4153, 0.5286], ["H", "1a", 0.728, 0.0545, 0.334], ["H", "1a", 0.828, 0.9367, 0.5054], ["H", "1a", 0.7731, 0.16, 0.8472], ["H", "1a", 0.7417, 0.4801, 0.317], ["H", "1a", 0.8044, 0.2418, 0.9221], ["H", "1a", 0.7726, 0.2291, 0.242], ["H", "1a", 0.8323, 0.9694, 0.895], ["H", "1a", 0.8806, 0.2007, 0.4233], ["H", "1a", 0.9461, 0.5955, 0.4775], ["H", "1a", 0.7852, 0.9266, 0.1013], ["H", "1a", 0.8645, 0.1004, 0.6729], ["H", "1a", 0.8337, 0.4295, 0.7269], ["H", "1a", 0.8947, 0.8935, 0.7203], ["H", "1a", 0.961, 0.8427, 0.5948], ["H", "1a", 1.0418, 0.4196, 0.5234], ["H", "1a", 0.9019, 0.7475, 0.1153], ["H", "1a", 0.9538, 0.8274, 0.3962], ["H", "1a", 1.0218, 0.6624, 0.646], ["C", "1a", 0.0086, 0.0802, 0.7032], ["C", "1a", -0.0151, 0.3444, 0.2343], ["C", "1a", -0.0008, 0.4555, 0.7576], ["C", "1a", -0.018, 0.4536, 0.1763], ["C", "1a", 0.1153, 0.841, 0.6252], ["C", "1a", 0.0791, 0.8015, 0.3656], ["C", "1a", 0.1104, 0.291, 0.7518], ["C", "1a", 0.0958, 0.6519, 0.8022], ["C", "1a", 0.1138, 0.5657, 0.2812], ["C", "1a", 0.1245, 0.1783, 0.2353], ["C", "1a", 0.2322, 0.0745, 0.6695], ["C", "1a", 0.3202, 0.3285, 0.7927], ["C", "1a", 0.3087, 0.6918, 0.8421], ["C", "1a", 0.3831, 0.3212, 0.6403], ["C", "1a", 0.3574, 0.9662, 0.3716], ["C", "1a", 0.3363, 0.8018, 0.9471], ["C", "1a", 0.3922, 0.7331, 0.2864], ["C", "1a", 0.4178, 0.5246, 0.8372], ["C", "1a", 0.4212, 0.9118, 0.8893], ["C", "1a", 0.4887, 0.1773, 0.4202], ["C", "1a", 0.511, 0.9291, 0.3308], ["C", "1a", 0.6518, 0.9367, 0.4833], ["C", "1a", 0.7338, 0.1833, 0.4541], ["C", "1a", 0.7259, 0.0807, 0.8888], ["C", "1a", 0.8705, 0.4169, 0.4983], ["C", "1a", 0.9589, 0.6052, 0.321], ["O", "1a", 0.0946, 0.7285, 0.957], ["O", "1a", 0.1683, 0.4885, 0.1441], ["O", "1a", 0.4212, 0.3214, 0.0212], ["O", "1a", 0.4807, 0.9244, 0.0962], ["O", "1a", 0.508, 0.7854, 0.9816], ["O", "1a", 0.7974, 0.509, 0.1641], ["O", "1a", 0.9207, 0.3665, 0.0302], ["O", "1a", 0.942, 0.9006, 0.095]], "relaxed_in": "r²SCAN+rVV10", "starting_structure": "a measured one from the Crystallography Open Database"}, "values": {"gap_slope_with_pressure_meV_per_GPa": -55.9, "gap_slope_with_log_volume_eV": 0.62, "least_direct_gap_slope_with_log_volume_eV": 0.62, "hydrostatic_bulk_modulus_GPa": 11.1}, "ground_state": {"method": "r²SCAN+rVV10", "program": "dft", "energy_above_hull_meV_per_atom": 70, "band_gap_eV": 4.4, "magnetic_order": "none"}, "notes_on_the_results": {"notes": ["With 2% less and more volume (steps of 0.02 in ln V), and the shape and atoms relaxed, the pressure changes by +0.24 and −0.20 GPa, which is a bulk modulus of 11.1 GPa. Each 1% of volume changes a by 0.27%, b by 0.34% and c by 0.40%, and the angles too.", "The r²SCAN+rVV10 gap changes by −13 meV when squeezed and by +12 meV when stretched, so dE/d ln V is 0.62 eV and dE/dP is −55.9 meV per GPa.", "The gap stays direct, so the least direct gap has nearly the same slope.", "A slope of under 1 eV in the volume is within the method's error, so even its sign is unsure.", "The remaining notes are on the crystal's structure and ground state.", "The crystal's relaxation moved far from the starting structure.", "Its volume ends 7% smaller than in the measured structure from which it began. The calculation leaves out thermal and zero-point expansion."]}, "run_times": {"this_property": ["r²SCAN+rVV10 relaxation in a fixed cell, 11 runs (78 atoms, 70 k-points): from 72 s (1 step) to 5.6 min (10 steps) on 16 vCPUs (AMD EPYC), summing to 34 min.", "r²SCAN+rVV10 single point with band energies, 3 runs (78 atoms, 16 k-points, bands at 40 k-points): 20 to 38 s each on 16 vCPUs (AMD EPYC), summing to 96 s.", "Together these used 9.5 vCPU-hours."]}}